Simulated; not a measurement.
{"formula": "TiTe", "space_group": "P6_3/mmc", "property": "magnetic moments under pressure", "method": {"name": "r²SCAN, from cells of slightly less and more volume with the shape and atoms relaxed, at 0 K", "program": "dft", "known_error": "In our tests of r²SCAN on three strongly magnetic metals, the net moment's fall with pressure was within 12% of the measured one in two of them, but three times too small in YFe₂, and in 29 crystals whose d ln m/d ln V was 1 or more, another meta-GGA found no magnetic order in half, and typically differed by a factor of two in the rest."}, "notes": ["The values leave out spin–orbit coupling.", "The remaining notes are on the crystal's structure and ground state.", "A real form can lie above another if it is made at high pressure or temperature. DFT can also misrank two forms, as r²SCAN puts rutile above anatase, and hcp Co above bcc."], "caution": "The crystal's structure or ground state is in some doubt; see the notes after the results.", "values": {"log_moment_slope_with_log_volume": 1.58, "hydrostatic_bulk_modulus_GPa": 52.6}, "structure": {"cell": {"a": 3.929, "c": 6.933}, "sites": [["Ti", "2a", 0, 0, 0], ["Te", "2c", "1/3", "2/3", 0.25]], "relaxed_in": "r²SCAN", "starting_structure": "a measured one from the Crystallography Open Database"}, "ground_state": {"method": "r²SCAN", "program": "dft", "energy_above_hull_meV_per_atom": 57, "magnetic_order": "antiferromagnetic", "kind_of_order_is_decided_in_this_method": false}, "notes_on_the_results": {"notes": ["With 2% less and more volume (steps of 0.02 in ln V), and the shape and atoms relaxed, in the same magnetic order, the pressure changes by +1.12 and −0.98 GPa, which is a bulk modulus of 52.6 GPa. Each 1% of volume changes a by 0.48%, as a mean over directions in its plane, and c by 0.03%.", "The integral of the spin density's size, which is 0.85 μB per atom, changes by −3.07% when squeezed and by +3.27% when stretched, so d ln m/d ln V is 1.58.", "The remaining notes are on the crystal's structure and ground state.", "Its volume ends 13% larger and its cell's c ends 8% longer than in the measured structure from which it began, which is beyond the usual error.", "Another structure of this formula, one built by analogy with a form of ZrTe, in space group Pnma, lies 15 meV per atom below the crystal.", "The magnetic order is undecided, since the states that were compared may fill their orbitals differently. Only some starts reach its moments, and DFT often gives such a metal moments that the real one lacks, so this one's may not be real.", "In its magnetic order, a distortion strains the crystal by up to 0.6%, which is averaged out in the structure that is given."]}, "run_times": {"this_property": ["r²SCAN relaxation in a fixed cell, 8 runs (8 atoms, 450 k-points, spin-polarised): from 13 s (1 step) to 62 s (3 steps) on 16 vCPUs (AMD EPYC), summing to 3.8 min."]}}